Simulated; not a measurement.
{"property": "core-level binding energies and their shifts (XPS)", "surface": "hydroxylated monoclinic HfO₂(-111), with 2.3 terminal OH and 2.3 bridging OH per nm²", "species": "TaF5 (tantalum pentafluoride), adsorbed whole. Its Ta is bonded to 2 O of the surface; 2 of its F are each bonded to 1 Hf of the surface. It accepts 2 hydrogen bonds. Within the slab 1 Hf–O bond opened and 1 Hf–O bond formed.", "structure_from": "r²SCAN+rVV10 in our DFT code relaxed it, after a search with a learned potential. It's the lowest structure found in which the adsorbate stays whole, and its reactions, which may lead lower, weren't searched for. In that functional it lies at -3.66 eV from the clean slab and the free adsorbate.", "series": ["Core levels after adsorption of compounds of Ta on hydroxylated monoclinic HfO₂(-111), with 2.3 terminal OH and 2.3 bridging OH per nm², changing the ligands", "Core levels after adsorption of TaF5 on hydroxylated crystalline oxides, changing the oxide", "Core levels after adsorption of TaF5 on the metals, nitrides and oxides that meet in selective deposition, changing the surface", "Core levels after adsorption of TaF5 on monoclinic HfO₂(-111), changing how the surface is ended"], "slab": "The slab was cut from the bulk crystal, with 3 trilayers, of which the lowest is held. Water was split on it, at places that were sought with the learned potential PET-MAD and ranked in r²SCAN+rVV10. Its back has the same ending, which is held too. Here its cell has 12 H, 78 O, 36 Hf, Ta and 5 F in all, on 1.31 nm², which makes 0.76 of the added species per nm². A terminal OH can lean over to bridge two Hf at almost no change of energy, so an adsorbate can move it. On the like face of ZrO₂ every OH is bridging.", "definition": "A binding energy is the energy that takes one electron out of that atom's core shell, with the other electrons relaxed and the nuclei held, as in the main line of an X-ray photoelectron spectrum (XPS). It counts from the clean face's vacuum level, with the substrate's own lines held where they are on the clean face, as spectra are aligned in practice. A measured spectrum counts from the sample's Fermi level, and so lies several eV lower, so it's the distances between the lines here, the substrate's included, that compare with one. A shift is this line less the other, so that a positive one is a higher binding energy. Its initial-state part is the change in the depth of the shell's Kohn–Sham level without a hole, and its final-state part is the rest, which is negative where the hole is better screened. Satellites, multiplets and vibrations are left out.", "method": "Plane-wave PAW DFT in VASP 6.6.1, in r²SCAN, HSE06 and PBEsol, all on that one structure, with a cutoff of 450 eV, real-space projectors, Gaussian smearing of 0.05 eV, the Γ point, and the Coulomb kernel cut off across the vacuum. The PAW files are H, O, Hf_sv_GW, Ta_pv and F. Each energy is the difference of two self-consistent total energies, with and without the hole (ΔSCF). The hole is spherical and has no spin, and the rest of the core is frozen. The runs have no spin. The electron leaves the slab. Our own classical correction turns the thin slab, with a hole in every cell, into a thick solid with one hole. It treats the hole as a charge in a layered dielectric (after Komsa and Pasquarello, Phys. Rev. Lett. 110, 095505, 2013), whose permittivity is the slab's own answer to a field in r²SCAN. With a hole the bands' fillings are held, with few or no empty bands, so VASP's warnings of too few bands and of their order are expected. The energy is minimised until a step gains under 3 meV, or for at most 16 steps (twice, if those still gain over 30), in PBEsol from the ground state's orbitals, and then in each other functional from the last one's. That aims at the state which grows out of the ground state, though where the hole pulls an empty level down, electrons can drift into it. Charges are Bader's, from critic2, and count the hole's own. They're only a rough guide to a shift, since a hole makes its atom's basin swell, and the border between two atoms of one element moves easily. So a species' gain of Bader electrons overstates what the hole draws from the slab, most of all where its atom is bonded to the surface. A bond here is a distance within about 0.4 Å of the sum of two covalent radii.", "scale": "The calculation gives only differences, so each functional is made to match one measured line of each element, which no shift depends on: Ta 4f7/2 at 21.6 eV from the Fermi level in tantalum (as given by the X-Ray Data Booklet), with HSE06 made to match r²SCAN on TaCl5 gas instead; F 1s at 694.31 eV in HF gas (as given by Beach, 1985); Hf 4f7/2 at 14.2 eV from the Fermi level in hafnium (as given by the X-Ray Data Booklet), with HSE06 made to match r²SCAN on HfCl4 gas instead; O 1s at 539.9 eV in H2O gas (as given by Ozaki et al., 2016). ", "known_errors": "Our lab check was on OH, water and small molecules on oxides, half of them on TiO₂. r²SCAN missed 14 measured shifts between two lines of one element in one sample by 0.30 eV on average, or 11% of their mean size (HSE06 by 0.31 eV and PBEsol by 0.29 eV), and by 1.1 at most, and had the right sign in 14 of the 14 of 0.2 eV or more. It missed 4 distances between lines of unlike elements by 0.34 eV on average, or 0.16% (HSE06 by 0.26 eV and PBEsol by 0.53 eV), and by 0.5 at most. That met our own marks. It had no case like this one, with such a species on this sort of substrate, so these values' errors may be larger. A transition metal's own line in a compound is less sure: r²SCAN missed 6 measured shifts of Ti, Cr, Fe and Co between gases by 0.45 eV on average, or 18% (HSE06 by 0.30 eV). The scale of Ta and Hf is set in a metallic crystal, and carries over to other materials less well. On such scales r²SCAN's binding energies of gases were off from measurements by -0.1 to +0.1 eV for Sn, -1.2 to -0.3 eV for Ti, -1.1 to -0.3 eV for Cr, +0.3 to +0.4 eV for Fe and +0.2 to +0.9 eV for Co (at most 0.3%), and no other element was tested. A distance between such a line and another element's has that error too, and shifts between like compounds should be surer. On the molecules by which we chose the PAW files, r²SCAN's shifts differed on average from those of all-electron PySCF, whose whole core relaxes, by 0.19 eV for Ta (6%; 3 molecules; 0.07 eV in the final-state part alone), 0.03 eV for F (3%; 8 molecules; 0.01 eV in the final-state part alone), 0.04 eV for Hf (2%; 3 molecules; 0.25 eV in the final-state part alone) and 0.03 eV for O (2%; 8 molecules; 0.05 eV in the final-state part alone). In tests on a few insulators and semiconductors, a line moved by 0.03 eV on average and 0.16 at most with the holes twice as far apart, at the same coverage (21 holes, in PBEsol); by 0.03 eV on average and 0.10 at most with a thicker slab (9 holes, in PBEsol); by 0.01 eV on average and 0.08 at most with a finer k-mesh (15 holes, in PBEsol); by 0.03 eV on average and 0.13 at most with a cutoff of 600 eV and exact projectors (9 holes, in r²SCAN). Between our thin slabs of one compound, the distance of the substrate's own lines from each other varies by up to about 0.4 eV (0.7 in SrTiO₃). No shift of a surface species from a free molecule was checked against measurements, and such a one also has the error of the face's vacuum level. The lines are for this coverage, and include the field of the species in the other cells. In three PBEsol tests outside metals, a quarter of the coverage moved a line by 0.14 to 0.37 eV, or 14 to 27% of the species' change to the vacuum level. A line also depends on its structure: bonds 0.02 Å shorter moved one molecule's Hf 4f by 0.22 eV.", "doubts_on_the_structure": ["It counts as whole, but has 1 Ta–F bond stretched by over 18%, and so has gone part of the way to a reaction."], "substrate": {"about": "Its own lines are of a hole on one atom near the clean slab's middle, which is only 5 Å under its outermost atoms, moved by their initial-state shifts to the mean of that element's atoms there.", "binding_energy_eV": {"Hf 4f7/2": {"r²SCAN": 21.33, "HSE06": 21.31, "PBEsol": 20.97}, "O 1s": {"r²SCAN": 535.2, "HSE06": 535.2, "PBEsol": 535.35}}, "standard_deviation_of_those_atoms'_levels_in_r²SCAN_eV": {"Hf": 0.05, "O": 0.21}, "electronic_permittivity_in_the_slab's_middle_in_r²SCAN": 4.4, "change_of_the_vacuum_level_from_the_clean_face's_in_r²SCAN_eV": 0.42}, "lines": [{"line": "Ta 4f7/2", "atom": "Ta1", "which_is": "Ta in TaF5, bonded to 5 F, and to 2 O of the surface", "atoms_like_it_with_itself": 1, "bond_lengths_ang": {"F": [1.87, 1.91, 1.94, 2.05, 2.19], "surface O": [2.01, 2.03]}, "height_over_the_clean_face's_outermost_heavy_atom_ang": 0.8, "binding_energy_eV": {"r²SCAN": 32.81, "HSE06": 32.95, "PBEsol": 32.15}, "shifts": [{"from": "free TaF5's Ta bonded to 5 F", "eV": {"r²SCAN": -3.17, "HSE06": -3.18, "PBEsol": -3.18}, "initial-state_part_in_r²SCAN_eV": -1.13, "final-state_part_in_r²SCAN_eV": -2.04}], "in_r²SCAN": {"bader_charge_without_and_with_the_hole_e": [3.09, 3.01], "species'_gain_of_bader_electrons_with_the_hole": 0.55, "correction_for_the_hole's_images_already_included_eV": 2.56}}, {"line": "F 1s", "atom": "F2", "which_is": "F in TaF5, bonded to Ta, and to Hf of the surface", "atoms_like_it_with_itself": 1, "bond_lengths_ang": {"Ta": [2.19], "surface Hf": [2.1]}, "height_over_the_clean_face's_outermost_heavy_atom_ang": 0.0, "binding_energy_eV": {"r²SCAN": 690.09, "HSE06": 690.06, "PBEsol": 690.03}, "shifts": [{"from": "free TaF5's F bonded to Ta (the mean of 5 such atoms, at 693.10 eV in r²SCAN, which lie from 692.56 to 693.46)", "eV": {"r²SCAN": -3.01, "HSE06": -3.06, "PBEsol": -3.05}, "initial-state_part_in_r²SCAN_eV": -1.5, "final-state_part_in_r²SCAN_eV": -1.51}], "in_r²SCAN": {"bader_charge_without_and_with_the_hole_e": [-0.75, -0.02], "species'_gain_of_bader_electrons_with_the_hole": 0.24, "correction_for_the_hole's_images_already_included_eV": 2.48}}, {"line": "F 1s", "atom": "F3", "which_is": "F in TaF5, bonded to Ta, and to Hf of the surface", "atoms_like_it_with_itself": 1, "bond_lengths_ang": {"Ta": [2.05], "surface Hf": [2.13]}, "height_over_the_clean_face's_outermost_heavy_atom_ang": 0.4, "binding_energy_eV": {"r²SCAN": 690.8, "HSE06": 690.8, "PBEsol": 690.74}, "shifts": [{"from": "free TaF5's F bonded to Ta (the mean of 5 such atoms, at 693.10 eV in r²SCAN, which lie from 692.56 to 693.46)", "eV": {"r²SCAN": -2.3, "HSE06": -2.32, "PBEsol": -2.34}, "initial-state_part_in_r²SCAN_eV": -0.85, "final-state_part_in_r²SCAN_eV": -1.45}], "in_r²SCAN": {"bader_charge_without_and_with_the_hole_e": [-0.72, 0.0], "species'_gain_of_bader_electrons_with_the_hole": 0.25, "correction_for_the_hole's_images_already_included_eV": 2.53}}, {"line": "F 1s", "atom": "F4", "which_is": "F in TaF5, bonded to Ta", "atoms_like_it_with_itself": 3, "bond_lengths_ang": {"Ta": [1.91]}, "hydrogen_bonds": ["accepted from O, 2.05 Å from the H"], "height_over_the_clean_face's_outermost_heavy_atom_ang": 1.7, "binding_energy_eV": {"r²SCAN": 690.11, "HSE06": 690.1, "PBEsol": 690.1}, "shifts": [{"from": "free TaF5's F bonded to Ta (the mean of 5 such atoms, at 693.10 eV in r²SCAN, which lie from 692.56 to 693.46)", "eV": {"r²SCAN": -2.99, "HSE06": -3.02, "PBEsol": -2.98}, "initial-state_part_in_r²SCAN_eV": -1.61, "final-state_part_in_r²SCAN_eV": -1.38}], "in_r²SCAN": {"bader_charge_without_and_with_the_hole_e": [-0.67, 0.04], "species'_gain_of_bader_electrons_with_the_hole": 0.24, "range_of_the_like_atoms'_initial-state_shifts_from_this_one_eV": [0.0, 0.06], "correction_for_the_hole's_images_already_included_eV": 2.73}}, {"line": "Hf 4f7/2", "atom": "Hf5", "which_is": "surface Hf bonded to 6 O, and to F of the species", "atoms_like_it_with_itself": 2, "bond_lengths_ang": {"O": [2.0, 2.04, 2.15, 2.16, 2.17, 2.35], "species F": [2.13]}, "height_over_the_clean_face's_outermost_heavy_atom_ang": -1.6, "binding_energy_eV": {"r²SCAN": 21.72, "HSE06": 21.73, "PBEsol": 21.35}, "shifts": [{"from": "the substrate's own line", "eV": {"r²SCAN": 0.4, "HSE06": 0.43, "PBEsol": 0.37}, "initial-state_part_in_r²SCAN_eV": 0.2, "final-state_part_in_r²SCAN_eV": 0.2}], "in_r²SCAN": {"bader_charge_without_and_with_the_hole_e": [2.68, 2.85], "range_of_the_like_atoms'_initial-state_shifts_from_this_one_eV": [0.0, 0.07], "correction_for_the_hole's_images_already_included_eV": 2.3}}, {"line": "O 1s", "atom": "O6", "which_is": "surface O bonded to 3 Hf, and to Ta of the species", "atoms_like_it_with_itself": 1, "bond_lengths_ang": {"Hf": [2.23, 2.24, 2.35], "species Ta": [2.03]}, "height_over_the_clean_face's_outermost_heavy_atom_ang": -1.2, "binding_energy_eV": {"r²SCAN": 535.9, "HSE06": 535.97, "PBEsol": 535.99}, "shifts": [{"from": "the substrate's own line", "eV": {"r²SCAN": 0.7, "HSE06": 0.77, "PBEsol": 0.64}, "initial-state_part_in_r²SCAN_eV": 0.47, "final-state_part_in_r²SCAN_eV": 0.23}], "in_r²SCAN": {"bader_charge_without_and_with_the_hole_e": [-1.31, -0.81], "correction_for_the_hole's_images_already_included_eV": 2.41}}, {"line": "O 1s", "atom": "O7", "which_is": "surface O bonded to H and Hf, and to Ta of the species", "atoms_like_it_with_itself": 1, "bond_lengths_ang": {"H": [0.99], "Hf": [2.21], "species Ta": [2.01]}, "hydrogen_bonds": ["donated to O, 1.77 Å from the H"], "height_over_the_clean_face's_outermost_heavy_atom_ang": 0.3, "binding_energy_eV": {"r²SCAN": 536.64, "HSE06": 536.67, "PBEsol": 536.64}, "shifts": [{"from": "the substrate's own line", "eV": {"r²SCAN": 1.44, "HSE06": 1.47, "PBEsol": 1.29}, "initial-state_part_in_r²SCAN_eV": 0.52, "final-state_part_in_r²SCAN_eV": 0.92}], "in_r²SCAN": {"bader_charge_without_and_with_the_hole_e": [-1.28, -0.81], "correction_for_the_hole's_images_already_included_eV": 2.53}}, {"line": "Hf 4f7/2", "atom": "Hf8", "which_is": "surface Hf bonded to 7 O", "atoms_like_it_with_itself": 1, "bond_lengths_ang": {"O": "2.05 to 2.26"}, "height_over_the_clean_face's_outermost_heavy_atom_ang": -1.8, "binding_energy_eV": {"r²SCAN": 21.32, "HSE06": 21.31, "PBEsol": 20.96}, "shifts": [{"from": "the substrate's own line", "eV": {"r²SCAN": 0.0, "HSE06": 0.01, "PBEsol": -0.01}, "initial-state_part_in_r²SCAN_eV": -0.12, "final-state_part_in_r²SCAN_eV": 0.12}], "in_r²SCAN": {"bader_charge_without_and_with_the_hole_e": [2.66, 2.82], "correction_for_the_hole's_images_already_included_eV": 2.29}}], "agreement_of_the_functionals": {"shifts_whose_sign_they_agree_on": 7, "shifts_whose_sign_they_disagree_on": 0, "other_shifts_within_0.1_eV_of_zero_in_one_or_more": 1, "their_mean_span": "0.07 eV, or 4% of the shifts' mean size"}, "clean_face's_top_atoms'_binding_energies_in_r²SCAN_eV": ["O bonded to H and Hf, 0.0 Å deep: 535.96", "Hf bonded to 7 O, 1.9 Å deep: 21.28", "Hf bonded to 7 O, 2.2 Å deep: 21.59", "O bonded to H and 2 Hf, 0.6 Å deep: 536.22", "O bonded to 3 Hf, 1.3 Å deep: 534.75", "O bonded to 3 Hf, 1.2 Å deep: 535.15", "Hf bonded to 6 O, 1.9 Å deep: 21.52", "O bonded to 4 Hf, 2.8 Å deep: 535.51", "O bonded to 3 Hf, 2.0 Å deep: 534.75", "O bonded to 3 Hf, 1.7 Å deep: 535.11", "O bonded to 3 Hf, 3.2 Å deep: 535.19"], "structure": {"about": "In Å, with z along the outward normal. The atoms with lines are numbered, and the rest of the species and the slab's nearest atoms follow.", "cell_ang": [[11.87, 0.0, 0.0], [-4.945, 11.033, 0.0], [0.0, 0.0, 24.0]], "atoms": ["Ta1 0.00 0.00 0.00", "F2 -1.78 1.06 -0.73", "F3 0.49 1.96 -0.32", "F4 1.63 0.21 0.96", "Hf5 1.08 2.24 -2.35", "O6 0.07 0.15 -2.02", "O7 1.00 -1.67 -0.47", "Hf8 0.54 -1.96 -2.61", "F -1.39 -1.33 -0.22", "F -0.85 0.38 1.62", "H 1.98 -1.79 -0.33", "H -3.00 -2.08 -0.75", "O 2.36 3.77 -2.47", "O 2.06 1.32 -3.89", "O 0.50 -2.23 -4.64", "H 2.84 1.00 -0.50", "O 2.48 -1.27 -2.92", "O -0.72 -3.51 -2.00", "Hf -1.99 0.61 -2.78", "O 1.71 -3.71 -2.53", "O -0.70 2.16 -3.55", "O -0.05 4.04 -1.99", "O 2.76 1.21 -1.44", "O -1.51 -1.38 -3.35", "O 3.60 -2.34 -0.80", "O -3.08 2.43 -2.73", "O -3.58 -2.52 -1.40", "O -3.88 0.04 -2.40", "Hf 3.65 -3.05 -2.72", "H 4.15 -2.74 -0.13", "Hf 1.18 5.57 -2.72", "Hf 0.36 -5.30 -2.43", "Hf -2.49 -3.38 -3.02", "Hf 3.77 0.30 -3.04"]}, "run_times": ["the ground state of a slab in VASP, in PBEsol and then r²SCAN and then HSE06, with its answer to a field (132 atoms): 2,780 s on 16 vCPUs (Intel Xeon).", "a core hole of a slab in VASP, in PBEsol and then r²SCAN and then HSE06, 8 runs (132 atoms): 1,933 to 2,758 s each on 16 vCPUs (AMD EPYC, Intel Xeon)."]}